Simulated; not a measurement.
{"formula": "Mg2Rh3Zn", "space_group": "Cmmm", "property": "electric field gradients and quadrupole couplings", "method": {"name": "r²SCAN", "program": "dft", "known_error": "In our tests on 74 crystals, 83 quadrupole couplings of various elements lay typically 10% from the measured ones, and within 25% four times in five, though small ones can be far off."}, "notes": ["The gradients are for atoms at rest. Vzz is the tensor's principal value of largest size. A coupling is the size of eQVzz/h, for the isotope's tabulated quadrupole moment Q (Stone, IAEA, INDC(NDS)-0833, 2021). A site's number counts its element's sites in the structure's order."], "caution": "Some of these results are doubtful; see the notes after them.", "values": {"sites": {"Mg": {"Vzz_1e21_V_per_m2": 0.07, "asymmetry": 0.91, "isotope": "25Mg", "quadrupole_coupling_size_MHz": 0.323, "highest_NQR_line_MHz": 0.087}, "Rh1": {"Vzz_1e21_V_per_m2": -1.27, "asymmetry": 0.02}, "Rh2": {"Vzz_1e21_V_per_m2": 0.83, "asymmetry": 0.78}, "Zn": {"Vzz_1e21_V_per_m2": 0.43, "asymmetry": 0.99, "isotope": "67Zn", "quadrupole_coupling_size_MHz": 1.28, "highest_NQR_line_MHz": 0.338}}}, "structure": {"cell": {"a": 4.298, "b": 12.919, "c": 3.07}, "sites": [["Mg", "4i", 0, 0.3325, 0], ["Rh", "2c", 0.5, 0, 0.5], ["Rh", "4j", 0, 0.1615, 0.5], ["Zn", "2a", 0, 0, 0]], "relaxed_in": "r²SCAN", "starting_structure": "a calculated one from the Alexandria database"}, "ground_state": {"method": "r²SCAN", "program": "dft", "energy_above_hull_meV_per_atom": 0, "magnetic_order": "none"}, "notes_on_the_results": {"notes": ["At Mg, Rh1 and Rh2, a coarser mesh of k-points may change the gradient by up to a quarter, or by 0.04 × 10²¹ V/m² where it is small.", "Where the asymmetry is near 1, Vzz's sign and axis say little."]}, "run_times": {"this_property": ["r²SCAN single point with electric field gradients (6 atoms, 4,800 k-points): 19 s on 16 vCPUs (AMD EPYC).", "r²SCAN single point with electric field gradients (6 atoms, 2,176 k-points): 21 s on 4 vCPUs (AMD EPYC).", "Together these used 6.5 vCPU-minutes."]}}